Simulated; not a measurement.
{"formula": "CaPbVCl6", "space_group": "P-31c", "property": "relaxed structure and formation energy", "method": {"name": "r²SCAN+U+rVV10 (U = 1 eV on V)", "program": "dft", "known_error": "On oxides and halides with a U in our tests, it missed measured formation enthalpies by 0.03 eV per atom and volumes by 2% on average. Its competing phases and elements may have used any of our builds. Put on one zero, their energies agreed within 0.13 meV per atom in nine of ten, but about one magnetic run in fifty ended in another state."}, "notes": ["A learned potential took the relaxation's first steps, and DFT finished it. No distortion of lower symmetry was looked for, except any that an order of spins or orbitals brings, so the crystal may be unstable against one.", "The values with spin–orbit coupling rest on a further run, with no atom moved and the spins started along c. All the others leave it out. In our tests on four compounds of Pb, formation energies lay 0.12 eV per atom below measured enthalpies on average without the coupling, and 0.03 below with it.", "The hull is built from a list of measured and predicted phases of these elements, in the same method. Most of those were relaxed by a learned potential and then loosely by DFT, which in a few left the potential's cell as it was.", "The energies of the metals with a U, and of O₂, F₂ and Cl₂, each have a shift that is fitted to measured formation enthalpies.", "The formation energy is relative to fcc Ca, fcc Pb, V's fitted energy and Cl₂'s fitted energy.", "Our list of phases has no other structure of this formula, so none was compared.", "In our tests on five chlorides and bromides, the gap in r²SCAN with a U was up to 1.5 eV too narrow.", "With spin–orbit coupling a gap in r²SCAN+U+rVV10 is usually too narrow, so it needn't be nearer the real one than the gap without.", "r²SCAN+U+rVV10 can choose the wrong magnetic order, or give one to a crystal that really has none."], "caution": "Some of these results are doubtful; see the notes after them.", "values": {"formation_energy_eV_per_atom": -1.876, "energy_above_hull_meV_per_atom": 39, "band_gap_eV": 2.82, "gap_is_direct": false, "least_direct_gap_eV": 2.83, "density_g_per_cm3": 3.55, "volume_Å3_per_atom": 26.55, "magnetic_order": "antiferromagnetic", "kind_of_order_is_decided_in_this_method": false, "net_moment_μB_per_formula_unit": 0.0, "formation_energy_with_spin_orbit_eV_per_atom": -1.84, "band_gap_with_spin_orbit_eV": 2.07, "dimensions_of_bonding": 3, "is_polar": false, "nearest_neighbours_Å": {"V–Cl": 2.5, "Ca–Cl": 2.71, "Pb–Cl": 2.89}, "neighbours": {"Ca": "6 Cl at 2.71 Å [CaCl₆ octahedron, angles 80 to 94°]", "Pb": "6 Cl at 2.89 Å [PbCl₆ octahedron]", "V": "6 Cl at 2.50 Å [VCl₆ octahedron]", "Cl": "1 V at 2.50 Å, 1 Ca at 2.71 Å and 1 Pb at 2.89 Å"}, "shortest_distances_of_other_pairs_Å": {"Ca–V": 3.88}, "lowest_mixture_of_other_formulas": [{"formula": "PbCl2", "space_group": "Pnma", "share_of_atoms": 0.333, "formation_energy_eV_per_atom": -1.389, "structure_is_from": "the Materials Project"}, {"formula": "VCl2", "space_group": "P-3m1", "share_of_atoms": 0.333, "formation_energy_eV_per_atom": -1.623, "structure_is_from": "the Materials Project"}, {"formula": "CaCl2", "space_group": "Pbca", "share_of_atoms": 0.333, "formation_energy_eV_per_atom": -2.734, "structure_is_by_analogy": true}], "energy_above_that_mixture_meV_per_atom": 39}, "structure": {"cell": {"a": 6.719, "c": 12.225}, "sites": [["Ca", "2c", "1/3", "2/3", 0.25], ["Pb", "2b", 0, 0, 0], ["V", "2d", "2/3", "1/3", 0.25], ["Cl", "12i", 0.0243, 0.3701, 0.631]], "relaxed_in": "r²SCAN+U+rVV10 (U = 1 eV on V)", "before_relaxation": {"source": "a calculated one from the Alexandria database", "space_group": "P-31c", "cell": {"a": 6.755, "c": 12.511}, "sites": [["Ca", "2c", "1/3", "2/3", 0.25], ["Pb", "2b", 0, 0, 0], ["V", "2d", "2/3", "1/3", 0.25], ["Cl", "12i", 0.0282, 0.3723, 0.6338]]}}, "notes_on_the_results": {"notes": ["The lowest orders that were compared lie within 1 meV per magnetic atom of each other, so in this method the crystal would order only below about 10 K, if at all, unless other pairs of spins couple more strongly.", "Through its 6 Cl, Ca shares edges with 3 V, and corners with 6 Pb. Through its 6 Cl, Pb shares corners with 6 Ca and 6 V. Through its 6 Cl, V shares edges with 3 Ca, and corners with 6 Pb.", "The CaCl₂ in the mixture lies 10 meV per atom below a measured form, which is in space group Pnnm (COD 1011280).", "The magnetic order is undecided, since the lowest states are too close to rank with confidence.", "The gap depends on the order: in r²SCAN+U+rVV10 and on the same k-points, another state, with a net moment of 3.0 μB per formula unit, has a gap that is 0.21 eV narrower.", "Occupations of the d shells' natural orbitals, out of 1 for each spin, with U = 1 eV on V: V, majority 0.99, 0.98 × 2, 0.15 × 2 and minority 0.12 × 2, 0.03 × 3.", "The band gap is indirect, from a point near k = (0.28, 0.17, 0.25) to M. At their nearest, the two edges' k-points lie 0.25 Å⁻¹ apart. The least direct gap lies at M. Here k is in the reciprocal axes of the conventional cell."]}, "run_times": {"relaxation_and_ground_state": ["The learned potential PET-OMat, first guess at the structure, which DFT may not use (18 atoms): 12 s on 4 vCPUs (AMD EPYC).", "r²SCAN+U+rVV10 single point, 4 runs (18 atoms, 32 k-points): from 18 s (light settings) to 34 s (spin-polarised) on 4 vCPUs (Intel Xeon), summing to 1.9 min.", "r²SCAN+U+rVV10 single point, 6 runs (spin-polarised): from 7 s (18 atoms, 108 k-points) to 29 s (36 atoms, 16 k-points, light settings) on 16 vCPUs, summing to 92 s.", "r²SCAN+U+rVV10 relaxation (18 atoms, 32 k-points, spin-polarised, 5 steps): 24 s on 16 vCPUs (Intel Xeon).", "r²SCAN+U+rVV10 single point with band energies, 3 runs (18 atoms, spin-polarised): from 8 s (18 k-points, bands at 10 k-points) to 35 s (108 k-points, bands at 25 k-points) on 16 vCPUs, summing to 58 s.", "r²SCAN+U+rVV10+SOC single point with band energies, 2 runs (18 atoms, 18 k-points): 39 s (with a search for the band edges over many further k-points) and 51 s (bands at 10 k-points) on 16 vCPUs (Intel Xeon).", "Together these used 79 vCPU-minutes."]}}